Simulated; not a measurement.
{"pair": "Ba–Ta", "atomic_numbers": [56, 73], "series": ["Short-range repulsion between Ba and another atom", "Short-range repulsion between Ta and another atom"], "about": "The energy of two neutral atoms as they're pushed together, over that of the separate atoms in the same method. It sets how an ion scatters and slows in plasma etching, sputtering and implantation. Each value is that of the lowest electronic state found with the nuclei at rest. A real collision can be too fast to stay in that state, and can eject electrons, and in a solid the neighbours change the last few eV.", "method": "All-electron calculations in PySCF, spin-unrestricted, with scalar relativity (spin-free X2C), Gaussian nuclei, density fitting and no spin–orbit coupling. The basis is Dyall's uncontracted all-electron triple-zeta one, to which we added even-tempered diffuse functions, and d and f functions in its gaps. It has no counterpoise correction. Of the functionals, r²SCAN is the main one, and only ωB97M-V has a term for dispersion.", "search": "At each distance r²SCAN searched the spins and the numbers of filled σ, π, δ and φ orbitals, in the like double-zeta basis, with real orbitals and the symmetry C2v. It moved one electron at a time, tried the neighbouring distances' configurations and orbitals, and tried opposite spins on the two atoms. The other methods ranked up to twelve of its configurations within 2 eV of its lowest, in that basis. Its own lowest few and each of theirs were then run in the triple-zeta basis, where each method gives its lowest. They all start from r²SCAN's orbitals, so they can miss a state that it puts higher or lacks, as where Hartree–Fock would part the two spins further, or slide into another of the same symmetry. No solution's stability was tested, so one may be a saddle point, and too high. For each free atom, up to eight within 2 eV were run in every method. A d-block atom was also run from every high-spin filling of its s and d orbitals, and of their hybrids. Under about 100 eV, Hartree–Fock then made a like search of its own for the pair, and gives the lower of its two results. MP2 and CCSD(T) weren't run on that search's states.", "correlated_methods": "CCSD(T) is unrestricted MP2 in the triple-zeta basis, plus the difference between CCSD(T) and MP2 in the double-zeta one, without its highest empty orbitals. For the pair it's the lowest over the configurations that are lowest in r²SCAN, ωB97M-V or MP2. A run with an amplitude over 0.6 has broken down, and isn't counted, for the pair or for an atom. CCSD(T) also needs the same Hartree–Fock determinant in both bases. So under 100 eV it isn't given where a jump in the difference between their MP2 correlation energies suggests otherwise, as at about 0.2% of points. MP2 and CCSD(T) correlate the outer 35 of the 129 electrons, and are given only at distances where a gap still lies between those and the rest. In MP2 tests of four heavy pairs that freeze shallow shells, that raised the repulsion by up to 4% at 20 to 110 eV, and by up to 16% at a few eV.", "formulas": "ZBL, Kr–C and Molière aren't calculations of this pair. They're the general screened Coulomb formulas that simulators of sputtering and implantation use, with the last two on Firsov's screening length, as in SDTrimSP's manual (Mutzke et al., report IPP 2019-02).", "numerical_checks": "A sample of 89 pairs was searched again, about twice as widely. Atoms with open d shells are the hardest to search, and there is one such atom in 39 of those pairs, and two in 14. Of the sample's 1845 distances, the second search was over 0.05 eV lower at 5 (at worst by 0.08 eV, for Mg–La at 2.2 Å, or 4% of its energy of 2.11 eV), and the first at 4 (at worst by 0.12 eV, for Br–Zr at 2 Å, or 7.1% of its energy of -1.67 eV). At 24 test geometries of 12 pairs, a much finer grid, exact integrals on the same density, and dropping fewer nearly dependent functions each moved r²SCAN's repulsion by at most 0.004 eV, and at most 0.7%.", "lab_check": "This sort of pair hasn't been checked against measurements, which we have only for pairs of noble gases. Pairs of noble gases missed our check against 26 curves of 14 pairs, which were fitted to the scattering of fast beams between 1954 and 1974, and mostly come from one review (Leonas, Sov. Phys. Usp. 15, 266 (1973)). At the middles of those curves, from 0.4 to 78 eV, r²SCAN's closest approach is off by a mean 5.4% (the mark was 5%, the signed mean is +3.7% and the worst 13%), CCSD(T)'s by 5.4% and the ZBL formula's by 9.7%. In its changes between pairs, of a mean 0.61 Å, r²SCAN is off by 21% (the mark was a third), with the right sign in 219 of the 222 over 0.1 Å.", "doubts": ["All the methods lack spin–orbit coupling, which is strong in Ta. In rough tests of six pairs with W, Pt, Pb or Bi (smeared r²SCAN without spin, in the double-zeta basis), it raised the repulsion by 8 to 48% at 2 to 5 eV, and moved it by up to 5% near 35 eV, and by at most 0.6% over 200 eV. So the last few eV are probably too low, and the free atom's spin needn't be the real one's.", "Some of these results are doubtful; see the notes after them."], "free_atoms_in_r²SCAN": {"Ba": {"spin": 0, "highest_filled_level_eV": -3.21}, "Ta": {"spin": 3, "highest_filled_level_eV": -4.72}}, "energies_eV": [{"distance_Å": 0.4, "r²SCAN": 8599.8, "LDA": 8580.1, "PBE0": 8595.4, "ωB97M-V": 8600.7, "Hartree–Fock": 8608.4, "MP2": 8608.4, "CCSD(T)": 8609.3, "ZBL": 9707.8, "Kr–C": 8416.8, "Molière": 10230.1}, {"distance_Å": 0.45, "r²SCAN": 5939.6, "LDA": 5924.2, "PBE0": 5937.4, "ωB97M-V": 5941.8, "Hartree–Fock": 5949.8, "ZBL": 6831.1, "Kr–C": 5845.1, "Molière": 7379.0}, {"distance_Å": 0.5, "r²SCAN": 4247.0, "LDA": 4234.1, "PBE0": 4245.9, "ωB97M-V": 4249.9, "Hartree–Fock": 4258.9, "ZBL": 4917.6, "Kr–C": 4151.8, "Molière": 5402.3}, {"distance_Å": 0.6, "r²SCAN": 2325.8, "LDA": 2315.7, "PBE0": 2326.2, "ωB97M-V": 2329.4, "Hartree–Fock": 2341.3, "ZBL": 2686.6, "Kr–C": 2209.4, "Molière": 2989.1}, {"distance_Å": 0.7, "r²SCAN": 1331.3, "LDA": 1322.8, "PBE0": 1332.5, "ωB97M-V": 1335.1, "Hartree–Fock": 1347.4, "MP2": 1339.9, "CCSD(T)": 1343.0, "ZBL": 1547.5, "Kr–C": 1239.7, "Molière": 1704.1}, {"distance_Å": 0.8, "r²SCAN": 790.1, "LDA": 783.1, "PBE0": 791.6, "ωB97M-V": 793.4, "Hartree–Fock": 806.6, "MP2": 794.6, "CCSD(T)": 798.8, "ZBL": 927.4, "Kr–C": 722.1, "Molière": 992.3}, {"distance_Å": 0.9, "r²SCAN": 489.6, "LDA": 483.7, "PBE0": 491.1, "ωB97M-V": 492.5, "Hartree–Fock": 504.6, "MP2": 492.6, "CCSD(T)": 496.6, "ZBL": 573.8, "Kr–C": 432.1, "Molière": 587.1}, {"distance_Å": 1.0, "r²SCAN": 312.0, "LDA": 307.0, "PBE0": 313.5, "ωB97M-V": 314.7, "Hartree–Fock": 325.7, "MP2": 314.5, "CCSD(T)": 318.0, "ZBL": 364.7, "Kr–C": 263.6, "Molière": 351.7}, {"distance_Å": 1.1, "r²SCAN": 201.9, "LDA": 197.6, "PBE0": 203.1, "ωB97M-V": 204.2, "Hartree–Fock": 213.9, "MP2": 203.7, "CCSD(T)": 206.8, "ZBL": 237.3, "Kr–C": 163.1, "Molière": 212.8}, {"distance_Å": 1.2, "r²SCAN": 132.8, "LDA": 129.2, "PBE0": 133.8, "ωB97M-V": 135.2, "Hartree–Fock": 143.2, "MP2": 134.2, "CCSD(T)": 136.9, "ZBL": 157.8, "Kr–C": 102.1, "Molière": 129.8}, {"distance_Å": 1.3, "r²SCAN": 88.26, "LDA": 85.45, "PBE0": 89.27, "ωB97M-V": 90.5, "Hartree–Fock": 97.23, "MP2": 89.45, "CCSD(T)": 91.83, "ZBL": 106.9, "Kr–C": 64.45, "Molière": 79.77}, {"distance_Å": 1.4, "r²SCAN": 58.09, "LDA": 55.79, "PBE0": 58.98, "ωB97M-V": 60.15, "Hartree–Fock": 65.9, "MP2": 59.02, "CCSD(T)": 61.11, "ZBL": 73.76, "Kr–C": 40.97, "Molière": 49.3}, {"distance_Å": 1.5, "r²SCAN": 38.28, "LDA": 36.24, "PBE0": 39.0, "ωB97M-V": 39.95, "Hartree–Fock": 45.11, "MP2": 38.95, "CCSD(T)": 40.83, "ZBL": 51.68, "Kr–C": 26.2, "Molière": 30.63}, {"distance_Å": 1.6, "r²SCAN": 24.94, "LDA": 22.98, "PBE0": 25.38, "ωB97M-V": 26.32, "Hartree–Fock": 30.71, "MP2": 25.24, "CCSD(T)": 26.96, "ZBL": 36.72, "Kr–C": 16.83, "Molière": 19.11}, {"distance_Å": 1.8, "r²SCAN": 9.815, "LDA": 8.249, "PBE0": 10.17, "ωB97M-V": 11.02, "Hartree–Fock": 14.14, "MP2": 9.969, "CCSD(T)": 11.3, "ZBL": 19.22, "Kr–C": 7.032, "Molière": 7.527}, {"distance_Å": 2.0, "r²SCAN": 3.037, "LDA": 1.711, "PBE0": 3.315, "ωB97M-V": 4.093, "Hartree–Fock": 6.5, "MP2": 3.478, "CCSD(T)": 4.114, "ZBL": 10.45, "Kr–C": 2.976, "Molière": 3.001}, {"distance_Å": 2.2, "r²SCAN": 0.046, "LDA": -0.768, "PBE0": 0.521, "ωB97M-V": 1.322, "Hartree–Fock": 2.929, "MP2": 0.78, "CCSD(T)": 1.215, "ZBL": 5.845, "Kr–C": 1.272, "Molière": 1.209}, {"distance_Å": 2.4, "r²SCAN": -1.186, "LDA": -1.779, "PBE0": -0.725, "ωB97M-V": 0.132, "Hartree–Fock": 1.192, "MP2": 0.159, "CCSD(T)": 0.129, "ZBL": 3.339, "Kr–C": 0.548, "Molière": 0.491}, {"distance_Å": 2.6, "r²SCAN": -1.699, "LDA": -2.223, "PBE0": -1.256, "ωB97M-V": -0.4, "Hartree–Fock": 0.324, "MP2": -0.687, "CCSD(T)": -0.608, "ZBL": 1.938, "Kr–C": 0.238, "Molière": 0.201}], "closest_approach": {"about": "The turning point of a head-on collision with that energy in the centre-of-mass frame, by interpolating each method's energies.", "values": [{"energy_eV": 1, "distance_Å": {"r²SCAN": 2.115, "LDA": 2.042, "PBE0": 2.151, "ωB97M-V": 2.24, "Hartree–Fock": 2.432, "MP2": 2.166, "CCSD(T)": 2.229, "ZBL": 2.849, "Kr–C": 2.257, "Molière": 2.242}, "formulas'_errors_in_%_of_r²SCAN's_distance": {"ZBL": 34.7, "Kr–C": 6.7, "Molière": 6.0}, "of_the_methods_but_Hartree–Fock": {"spread_in_%_of_r²SCAN's_distance": 9.4, "against_ZBL": "all stop the atoms closer together"}}, {"energy_eV": 3, "distance_Å": {"r²SCAN": 2.002, "LDA": 1.942, "PBE0": 2.016, "ωB97M-V": 2.06, "Hartree–Fock": 2.194, "MP2": 2.024, "CCSD(T)": 2.057, "ZBL": 2.439, "Kr–C": 1.998, "Molière": 2.0}, "formulas'_errors_in_%_of_r²SCAN's_distance": {"ZBL": 21.8, "Kr–C": -0.2, "Molière": -0.1}, "of_the_methods_but_Hartree–Fock": {"spread_in_%_of_r²SCAN's_distance": 5.9, "against_ZBL": "all stop the atoms closer together"}}, {"energy_eV": 10, "distance_Å": {"r²SCAN": 1.796, "LDA": 1.766, "PBE0": 1.804, "ωB97M-V": 1.821, "Hartree–Fock": 1.889, "MP2": 1.799, "CCSD(T)": 1.826, "ZBL": 2.015, "Kr–C": 1.719, "Molière": 1.739}, "formulas'_errors_in_%_of_r²SCAN's_distance": {"ZBL": 12.2, "Kr–C": -4.3, "Molière": -3.2}, "of_the_methods_but_Hartree–Fock": {"spread_in_%_of_r²SCAN's_distance": 3.4, "against_ZBL": "all stop the atoms closer together"}}, {"energy_eV": 30, "distance_Å": {"r²SCAN": 1.557, "LDA": 1.542, "PBE0": 1.562, "ωB97M-V": 1.569, "Hartree–Fock": 1.606, "MP2": 1.561, "CCSD(T)": 1.575, "ZBL": 1.661, "Kr–C": 1.47, "Molière": 1.504}, "formulas'_errors_in_%_of_r²SCAN's_distance": {"ZBL": 6.6, "Kr–C": -5.6, "Molière": -3.4}, "of_the_methods_but_Hartree–Fock": {"spread_in_%_of_r²SCAN's_distance": 2.1, "against_ZBL": "all stop the atoms closer together"}}, {"energy_eV": 100, "distance_Å": {"r²SCAN": 1.269, "LDA": 1.262, "PBE0": 1.272, "ωB97M-V": 1.275, "Hartree–Fock": 1.293, "MP2": 1.273, "CCSD(T)": 1.279, "ZBL": 1.318, "Kr–C": 1.204, "Molière": 1.253}, "formulas'_errors_in_%_of_r²SCAN's_distance": {"ZBL": 3.8, "Kr–C": -5.1, "Molière": -1.3}, "of_the_methods_but_Hartree–Fock": {"spread_in_%_of_r²SCAN's_distance": 1.3, "against_ZBL": "all stop the atoms closer together"}}, {"energy_eV": 300, "distance_Å": {"r²SCAN": 1.009, "LDA": 1.005, "PBE0": 1.01, "ωB97M-V": 1.011, "Hartree–Fock": 1.019, "MP2": 1.011, "CCSD(T)": 1.013, "ZBL": 1.045, "Kr–C": 0.973, "Molière": 1.031}, "formulas'_errors_in_%_of_r²SCAN's_distance": {"ZBL": 3.6, "Kr–C": -3.5, "Molière": 2.2}, "of_the_methods_but_Hartree–Fock": {"spread_in_%_of_r²SCAN's_distance": 0.8, "against_ZBL": "all stop the atoms closer together"}}, {"energy_eV": 1000, "distance_Å": {"r²SCAN": 0.754, "LDA": 0.752, "PBE0": 0.754, "ωB97M-V": 0.755, "Hartree–Fock": 0.757, "MP2": 0.755, "CCSD(T)": 0.756, "ZBL": 0.785, "Kr–C": 0.739, "Molière": 0.799}, "formulas'_errors_in_%_of_r²SCAN's_distance": {"ZBL": 4.1, "Kr–C": -2.0, "Molière": 5.9}, "of_the_methods_but_Hartree–Fock": {"spread_in_%_of_r²SCAN's_distance": 0.5, "against_ZBL": "all stop the atoms closer together"}}, {"energy_eV": 3000, "distance_Å": {"r²SCAN": 0.556, "LDA": 0.556, "PBE0": 0.556, "ωB97M-V": 0.557, "Hartree–Fock": 0.557, "ZBL": 0.581, "Kr–C": 0.55, "Molière": 0.599}, "formulas'_errors_in_%_of_r²SCAN's_distance": {"ZBL": 4.4, "Kr–C": -1.1, "Molière": 7.7}, "of_the_methods_but_Hartree–Fock": {"spread_in_%_of_r²SCAN's_distance": 0.1, "against_ZBL": "all stop the atoms closer together"}}]}, "momentum_transfer_cross_section": {"about": "The classical scattering integral of 1 − cos θ over the impact area, at that energy in the centre-of-mass frame, by our own quadrature. A calculated curve counts only where it's positive, so the pair's attraction is left out. The nuclear stopping is the energy that the moving atom loses to one at rest, integrated over the impact area, and so is that area times half its loss in a head-on collision. It's for the elements' mean masses, and leaves out electronic stopping.", "values": [{"energy_eV": 100, "area_Å²": {"r²SCAN": 5.79, "LDA": 5.72, "PBE0": 5.81, "ωB97M-V": 5.83, "Hartree–Fock": 6.01, "MP2": 5.81, "CCSD(T)": 5.87, "ZBL": 6.25, "Kr–C": 5.13, "Molière": 5.49}, "formulas'_errors_in_%_of_r²SCAN's_area": {"ZBL": 8.0, "Kr–C": -11.4, "Molière": -5.2}, "nuclear_stopping": {"Ba on Ta": {"energy_in_the_laboratory_eV": 176, "eV_Å²": {"r²SCAN": 499.0, "ZBL": 539.0}}, "Ta on Ba": {"energy_in_the_laboratory_eV": 232, "eV_Å²": {"r²SCAN": 658.0, "ZBL": 710.0}}}}, {"energy_eV": 300, "area_Å²": {"r²SCAN": 3.75, "LDA": 3.72, "PBE0": 3.76, "ωB97M-V": 3.77, "Hartree–Fock": 3.84, "MP2": 3.77, "CCSD(T)": 3.79, "ZBL": 3.99, "Kr–C": 3.43, "Molière": 3.8}, "formulas'_errors_in_%_of_r²SCAN's_area": {"ZBL": 6.4, "Kr–C": -8.5, "Molière": 1.2}, "nuclear_stopping": {"Ba on Ta": {"energy_in_the_laboratory_eV": 528, "eV_Å²": {"r²SCAN": 972.0, "ZBL": 1030.0}}, "Ta on Ba": {"energy_in_the_laboratory_eV": 695, "eV_Å²": {"r²SCAN": 1280.0, "ZBL": 1360.0}}}}, {"energy_eV": 1000, "area_Å²": {"r²SCAN": 2.15, "LDA": 2.14, "PBE0": 2.15, "ωB97M-V": 2.15, "Hartree–Fock": 2.17, "MP2": 2.16, "CCSD(T)": 2.16, "ZBL": 2.31, "Kr–C": 2.04, "Molière": 2.36}, "formulas'_errors_in_%_of_r²SCAN's_area": {"ZBL": 7.6, "Kr–C": -4.9, "Molière": 9.6}, "nuclear_stopping": {"Ba on Ta": {"energy_in_the_laboratory_eV": 1759, "eV_Å²": {"r²SCAN": 1860.0, "ZBL": 2000.0}}, "Ta on Ba": {"energy_in_the_laboratory_eV": 2318, "eV_Å²": {"r²SCAN": 2440.0, "ZBL": 2630.0}}}}, {"energy_eV": 3000, "area_Å²": {"r²SCAN": 1.21, "LDA": 1.21, "PBE0": 1.21, "ωB97M-V": 1.21, "Hartree–Fock": 1.21, "ZBL": 1.31, "Kr–C": 1.17, "Molière": 1.39}, "formulas'_errors_in_%_of_r²SCAN's_area": {"ZBL": 8.4, "Kr–C": -3.0, "Molière": 14.8}, "nuclear_stopping": {"Ba on Ta": {"energy_in_the_laboratory_eV": 5277, "eV_Å²": {"r²SCAN": 3130.0, "ZBL": 3400.0}}, "Ta on Ba": {"energy_in_the_laboratory_eV": 6953, "eV_Å²": {"r²SCAN": 4130.0, "ZBL": 4480.0}}}}]}, "electronic_states": {"about": "In r²SCAN. The screening is the energy as a share of the bare nuclei's repulsion. The spin is the excess of electrons with one spin over those with the other, or 2S. Where S² is well over S(S + 1), the determinant mixes several spin states, and its spin needn't be the true ground state's. Other methods' spins are given where their lowest configuration's differs. A dipole is positive if the second atom's end is. The next configuration's energy is over the lowest's, and is given only where one that was run lies within 1 eV. It has to differ in its numbers of σ, π, δ or φ electrons, or of doubly filled orbitals.", "values": [{"distance_Å": 0.4, "screening": 0.0584, "electrons": "45 σ, 52 π, 24 δ, 8 φ", "spin": 1, "S²": 0.75, "highest_filled_level_eV": -2.77, "dipole_D": 0.75, "next_configuration_eV": 0.27, "starts_tried": 6}, {"distance_Å": 0.45, "screening": 0.0454, "electrons": "45 σ, 52 π, 24 δ, 8 φ", "spin": 1, "S²": 0.75, "highest_filled_level_eV": -5.04, "dipole_D": 2.75, "starts_tried": 10}, {"distance_Å": 0.5, "screening": 0.0361, "electrons": "45 σ, 52 π, 24 δ, 8 φ", "spin": 1, "S²": 0.75, "highest_filled_level_eV": -3.79, "dipole_D": 2.36, "starts_tried": 17}, {"distance_Å": 0.6, "screening": 0.0237, "electrons": "46 σ, 52 π, 24 δ, 7 φ", "spin": 1, "S²": 0.75, "highest_filled_level_eV": -2.69, "dipole_D": -2.39, "starts_tried": 19}, {"distance_Å": 0.7, "screening": 0.0158, "electrons": "46 σ, 53 π, 25 δ, 5 φ", "spin": 3, "S²": 3.78, "highest_filled_level_eV": -3.24, "dipole_D": -4.54, "next_configuration_eV": 0.29, "starts_tried": 26}, {"distance_Å": 0.8, "screening": 0.0107, "electrons": "46 σ, 55 π, 24 δ, 4 φ", "spin": 1, "S²": 0.76, "highest_filled_level_eV": -3.53, "dipole_D": -6.23, "starts_tried": 17}, {"distance_Å": 0.9, "screening": 0.00749, "electrons": "46 σ, 55 π, 24 δ, 4 φ", "spin": 1, "S²": 0.76, "highest_filled_level_eV": -3.77, "dipole_D": -5.82, "starts_tried": 16}, {"distance_Å": 1.0, "screening": 0.0053, "electrons": "46 σ, 55 π, 24 δ, 4 φ", "spin": 1, "S²": 0.76, "highest_filled_level_eV": -3.63, "dipole_D": -4.71, "starts_tried": 13}, {"distance_Å": 1.1, "screening": 0.00377, "electrons": "46 σ, 55 π, 24 δ, 4 φ", "spin": 1, "S²": 0.76, "highest_filled_level_eV": -3.6, "dipole_D": -3.36, "next_configuration_eV": 0.76, "starts_tried": 13}, {"distance_Å": 1.2, "screening": 0.00271, "electrons": "47 σ, 54 π, 24 δ, 4 φ", "spin": 3, "S²": 3.76, "highest_filled_level_eV": -4.13, "dipole_D": -1.55, "next_configuration_eV": 0.53, "starts_tried": 20}, {"distance_Å": 1.3, "screening": 0.00195, "electrons": "48 σ, 54 π, 23 δ, 4 φ", "spin": 3, "S²": 3.76, "highest_filled_level_eV": -4.03, "dipole_D": -0.87, "spin_in_other_methods": {"LDA": 1, "MP2": 1}, "next_configuration_eV": 0.22, "starts_tried": 20}, {"distance_Å": 1.4, "screening": 0.00138, "electrons": "48 σ, 54 π, 23 δ, 4 φ", "spin": 3, "S²": 3.76, "highest_filled_level_eV": -3.6, "dipole_D": -1.11, "next_configuration_eV": 0.67, "starts_tried": 18}, {"distance_Å": 1.5, "screening": 0.000976, "electrons": "48 σ, 54 π, 23 δ, 4 φ", "spin": 3, "S²": 3.76, "highest_filled_level_eV": -2.96, "dipole_D": -1.23, "next_configuration_eV": 0.2, "starts_tried": 22}, {"distance_Å": 1.6, "screening": 0.000678, "electrons": "48 σ, 55 π, 22 δ, 4 φ", "spin": 3, "S²": 3.77, "highest_filled_level_eV": -2.94, "dipole_D": -1.09, "spin_in_other_methods": {"Hartree–Fock": 5}, "next_configuration_eV": 0.17, "starts_tried": 18}, {"distance_Å": 1.8, "screening": 0.0003, "electrons": "48 σ, 55 π, 22 δ, 4 φ", "spin": 3, "S²": 3.78, "highest_filled_level_eV": -2.8, "dipole_D": -1.71, "spin_in_other_methods": {"LDA": 1, "ωB97M-V": 1, "Hartree–Fock": 5, "MP2": 1, "CCSD(T)": 1}, "next_configuration_eV": 0.11, "starts_tried": 21}, {"distance_Å": 2.0, "screening": 0.000103, "electrons": "49 σ, 54 π, 22 δ, 4 φ", "spin": 5, "S²": 8.79, "highest_filled_level_eV": -3.19, "dipole_D": -5.8, "spin_in_other_methods": {"LDA": 1, "PBE0": 1, "ωB97M-V": 1, "MP2": 1, "CCSD(T)": 1}, "next_configuration_eV": 0.0, "starts_tried": 24}, {"distance_Å": 2.2, "screening": 1.73e-06, "electrons": "49 σ, 54 π, 22 δ, 4 φ", "spin": 5, "S²": 8.81, "highest_filled_level_eV": -3.25, "dipole_D": -5.82, "spin_in_other_methods": {"LDA": 1, "ωB97M-V": 1, "MP2": 1, "CCSD(T)": 1}, "next_configuration_eV": 0.17, "starts_tried": 21}, {"distance_Å": 2.4, "screening": -4.84e-05, "electrons": "49 σ, 54 π, 22 δ, 4 φ", "spin": 5, "S²": 8.82, "highest_filled_level_eV": -3.01, "dipole_D": -6.39, "spin_in_other_methods": {"MP2": 3}, "next_configuration_eV": 0.17, "starts_tried": 21}, {"distance_Å": 2.6, "screening": -7.51e-05, "electrons": "49 σ, 54 π, 22 δ, 4 φ", "spin": 5, "S²": 8.85, "highest_filled_level_eV": -2.77, "dipole_D": -7.19, "spin_in_other_methods": {"Hartree–Fock": 7}, "next_configuration_eV": 0.26, "starts_tried": 21}]}, "convergence_with_the_basis": [{"distance_Å": 0.6, "r²SCAN_eV": {"double_zeta": 2364.4, "triple_zeta": 2325.8, "quadruple_zeta": 2309.8}, "triple_over_quadruple_in_%": 0.7}, {"distance_Å": 1.0, "r²SCAN_eV": {"double_zeta": 321.2, "triple_zeta": 312.0, "quadruple_zeta": 308.8}, "triple_over_quadruple_in_%": 1.0}, {"distance_Å": 1.6, "r²SCAN_eV": {"double_zeta": 25.46, "triple_zeta": 24.94, "quadruple_zeta": 24.54}, "triple_over_quadruple_in_%": 1.6}, {"distance_Å": 2.0, "r²SCAN_eV": {"double_zeta": 3.284, "triple_zeta": 3.037, "quadruple_zeta": 2.972}, "triple_over_quadruple_in_%": 2.2}], "against_VASP": {"about": "How close VASP's PAW files can come. These are other runs than those above: r²SCAN without spin and with Fermi smearing of 0.3 eV, for the pair and its atoms, so that both codes treat spin and occupations alike. The values are free energies. VASP had its PBE-made files, a cubic box of 11 Å and the stated cutoff. Its error is against PySCF with all electrons, and includes those of its frozen cores, its overlapping spheres, its cutoff and its box, and that of PySCF's basis. The box's reached 3.5% in tests with Cs, at 3 eV. VASP's error is given as a percentage only where the all-electron repulsion is over 3 eV. A null is a run that didn't converge or finish, as VASP's may not where its spheres overlap far.", "values": [{"distance_Å": 1.1, "all_electrons_eV": 200.8, "VASP_eV": {"Ba_sv and Ta at 400 eV": 125.6, "Ba_sv and Ta_pv at 400 eV": 183.2, "Ba_sv_GW and Ta_sv_GW at 900 eV": 193.9}, "error_in_%": {"Ba_sv and Ta at 400 eV": -37.4, "Ba_sv and Ta_pv at 400 eV": -8.8, "Ba_sv_GW and Ta_sv_GW at 900 eV": -3.5}}, {"distance_Å": 1.2, "all_electrons_eV": 132.1, "VASP_eV": {"Ba_sv and Ta at 400 eV": 96.25, "Ba_sv and Ta_pv at 400 eV": 134.6, "Ba_sv_GW and Ta_sv_GW at 900 eV": 132.1}, "error_in_%": {"Ba_sv and Ta at 400 eV": -27.1, "Ba_sv and Ta_pv at 400 eV": 1.9, "Ba_sv_GW and Ta_sv_GW at 900 eV": 0.1}}, {"distance_Å": 1.3, "all_electrons_eV": 87.28, "VASP_eV": {"Ba_sv and Ta at 400 eV": 73.64, "Ba_sv and Ta_pv at 400 eV": 97.44, "Ba_sv_GW and Ta_sv_GW at 900 eV": 89.21}, "error_in_%": {"Ba_sv and Ta at 400 eV": -15.6, "Ba_sv and Ta_pv at 400 eV": 11.6, "Ba_sv_GW and Ta_sv_GW at 900 eV": 2.2}}, {"distance_Å": 1.4, "all_electrons_eV": 57.46, "VASP_eV": {"Ba_sv and Ta at 400 eV": 54.98, "Ba_sv and Ta_pv at 400 eV": 68.59, "Ba_sv_GW and Ta_sv_GW at 900 eV": 59.37}, "error_in_%": {"Ba_sv and Ta at 400 eV": -4.3, "Ba_sv and Ta_pv at 400 eV": 19.4, "Ba_sv_GW and Ta_sv_GW at 900 eV": 3.3}}, {"distance_Å": 1.5, "all_electrons_eV": 37.55, "VASP_eV": {"Ba_sv and Ta at 400 eV": 39.52, "Ba_sv and Ta_pv at 400 eV": 46.81, "Ba_sv_GW and Ta_sv_GW at 900 eV": 38.9}, "error_in_%": {"Ba_sv and Ta at 400 eV": 5.3, "Ba_sv and Ta_pv at 400 eV": 24.7, "Ba_sv_GW and Ta_sv_GW at 900 eV": 3.6}}, {"distance_Å": 1.6, "all_electrons_eV": 24.1, "VASP_eV": {"Ba_sv and Ta at 400 eV": 27.35, "Ba_sv and Ta_pv at 400 eV": 30.93, "Ba_sv_GW and Ta_sv_GW at 900 eV": 24.94}, "error_in_%": {"Ba_sv and Ta at 400 eV": 13.5, "Ba_sv and Ta_pv at 400 eV": 28.3, "Ba_sv_GW and Ta_sv_GW at 900 eV": 3.5}}, {"distance_Å": 1.8, "all_electrons_eV": 8.811, "VASP_eV": {"Ba_sv and Ta at 400 eV": 11.48, "Ba_sv and Ta_pv at 400 eV": 12.07, "Ba_sv_GW and Ta_sv_GW at 900 eV": 9.132}, "error_in_%": {"Ba_sv and Ta at 400 eV": 30.3, "Ba_sv and Ta_pv at 400 eV": 37.0, "Ba_sv_GW and Ta_sv_GW at 900 eV": 3.6}}, {"distance_Å": 2.0, "all_electrons_eV": 2.008, "VASP_eV": {"Ba_sv and Ta at 400 eV": 3.524, "Ba_sv and Ta_pv at 400 eV": 3.578, "Ba_sv_GW and Ta_sv_GW at 900 eV": 2.15}}, {"distance_Å": 2.2, "all_electrons_eV": -0.788, "VASP_eV": {"Ba_sv and Ta at 400 eV": 0.002, "Ba_sv and Ta_pv at 400 eV": 0.018, "Ba_sv_GW and Ta_sv_GW at 900 eV": -0.716}}, {"distance_Å": 2.4, "all_electrons_eV": -1.827, "VASP_eV": {"Ba_sv and Ta at 400 eV": -1.431, "Ba_sv and Ta_pv at 400 eV": -1.391, "Ba_sv_GW and Ta_sv_GW at 900 eV": -1.78}}]}, "notes_on_the_results": {"doubts": ["At 2, 2.2, 2.4 Å a coupled-cluster amplitude is over 0.25, so one determinant describes the pair poorly, and MP2 and CCSD(T) are less sure there."]}, "run_times": ["a free atom's levels in PySCF, in r²SCAN and then Hartree–Fock, to choose its frozen core, 2 runs (1 atoms): 6 to 37 s each on 16 vCPUs (AMD EPYC).", "all-electron runs of a free atom in PySCF: a search of its configurations in r²SCAN, and then LDA, PBE0, ωB97M-V, Hartree–Fock, MP2 and CCSD(T), 2 runs (1 atoms): 113 to 388 s each on 16 vCPUs (AMD EPYC, Intel Xeon).", "all-electron runs of the pair at each distance in PySCF: a search of its configurations in r²SCAN, and then LDA, PBE0, ωB97M-V, Hartree–Fock, MP2 and CCSD(T) (2 atoms): 12,020 s on 32 vCPUs (AMD EPYC).", "a search of the pair's configurations, in all-electron Hartree–Fock in PySCF (2 atoms): 5,981 s on 32 vCPUs (AMD EPYC).", "all-electron runs of a free atom in PySCF, from each high-spin filling of its s and d orbitals: r²SCAN, LDA, PBE0, ωB97M-V, Hartree–Fock, MP2 and CCSD(T) (1 atoms): 281 s on 16 vCPUs (Intel Xeon).", "all-electron r²SCAN single points without spin in PySCF, of the pair and its atoms (2 atoms): 396 s on 16 vCPUs (AMD EPYC)."]}